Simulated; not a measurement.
{"formula": "MnTiO4", "space_group": "Cccm", "property": "effective masses", "method": {"name": "r²SCAN+U without spin–orbit coupling or phonons, as the bare bands' conductivity masses, averaged over each edge's carriers at 300 K", "program": "The DFT code and BoltzTraP2 26.3.1", "known_error": "We have no test on magnets, whose masses depend strongly on the functional and the U."}, "notes": ["A carrier's mass is the harmonic mean over directions.", "The distance to the next band is the least at one k-point, among the states within 0.1 eV of the edge.", "The moments are held in their order, which a real crystal may have lost at 300 K. Another order, even of nearly the same energy, can halve or double a heavy mass.", "These masses can depend strongly on the U, and with the same U two codes differed by a quarter in one of our tests. Real carriers in such a crystal may hop as small polarons, which are left out.", "The remaining notes are on the crystal's structure and ground state.", "In our tests on oxides, the gap in r²SCAN with a U missed measured ones by 0.5 eV on average, and was about as often too wide as too narrow.", "r²SCAN+U can choose the wrong magnetic order, or give one to a crystal that really has none."], "structure": {"cell": {"a": 5.385, "b": 8.671, "c": 5.618}, "sites": [["Mn", "4a", 0, 0, 0.25], ["Ti", "4e", 0.25, 0.25, 0], ["O", "8h", 0, 0.2192, 0.25], ["O", "8l", 0.2335, 0.0225, 0]], "relaxed_in": "r²SCAN+U (U = 1.7 eV on Mn and 1.4 eV on Ti)", "starting_structure": "a calculated one from the Open Quantum Materials Database"}, "values": {"electron_mass_mₑ": 2.8, "electron_masses_by_direction_mₑ": {"along c": 1.7, "along a": 2.6, "along b": 11}, "electron_density_of_states_mass_mₑ": 5.9, "effective_density_of_conduction_states_at_300_K_per_cm3": 3.6e+20, "distance_to_the_next_conduction_band_of_its_spin_eV": 0.0, "hole_mass_mₑ": 2.2, "hole_masses_by_direction_mₑ": {"along c": 1.4, "along a": 1.7, "along b": 19}, "hole_density_of_states_mass_mₑ": 2.8, "effective_density_of_valence_states_at_300_K_per_cm3": 1.2e+20, "distance_to_the_next_valence_band_of_its_spin_eV": 0.03}, "ground_state": {"method": "r²SCAN+U", "program": "dft", "energy_above_hull_meV_per_atom": 84, "magnetic_order": "antiferromagnetic"}, "notes_on_the_results": {"notes": ["The magnetic cell is twice as large as the crystal's primitive cell. That folds the bands, so the next band can be the same one, brought from another wavevector.", "The remaining notes are on the crystal's structure and ground state.", "The crystal's relaxation began in space group C2/c with 12 atoms in the primitive cell, and ended within 0.03 Å of the higher symmetry of space group Cccm.", "Another structure of this formula, one from Alexandria in space group P2_1/c, lies 65 meV per atom below the crystal."]}, "run_times": {"this_property": ["r²SCAN+U single point with band energies, 6 runs (24 atoms, 150 k-points, spin-polarised): from 34 s (bands at 1 k-point) to 1.7 min (bands at 320 k-points) on 16 vCPUs, summing to 5.6 min.", "BoltzTraP2, band interpolation and Boltzmann transport (24 atoms, 20 bands, 578 irreducible k-points): 11 s on 4 vCPUs (AMD EPYC).", "Together these used 90 vCPU-minutes."]}}